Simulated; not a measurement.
{"formula": "Rb2MoBr5Cl", "space_group": "Fmm2", "property": "Bader charges", "method": {"name": "r²SCAN+U+rVV10 (U = 2.7 eV on Mo), with Bader's analysis of the density", "program": "our DFT code", "known_error": "In our tests on over 100 crystals, our DFT code's and VASP's mean charges of an element differed by 0.01 e in the median, and by about 0.3 e at most, in perchlorates, where our DFT code's match a calculation with all the electrons."}, "notes": ["Sites are numbered by element in the order of the structure's list, and are given only where an element's atoms differ by 0.05 e or more.", "A Bader charge is not an oxidation state: in a salt it's usually smaller, and in an alloy it also counts how the atoms share the space.", "Our own script averages the atoms' charges, and gives any maximum of the density on a bond between two like atoms of a non-metal or metalloid to those atoms.", "The remaining notes are on the crystal's structure and ground state.", "r²SCAN+U+rVV10 can choose the wrong magnetic order, or give one to a crystal that really has none.", "With a U, an order of the d orbitals can distort a crystal far more than it really does."], "caution": "The crystal's structure or ground state is in some doubt; see the notes after the results.", "values": {"mean_charges_e": {"Rb": 0.87, "Mo": 1.78, "Br": -0.58, "Cl": -0.61}, "charges_of_unlike_sites_e": {"Br1": -0.56, "Br2": -0.62, "Br3": -0.56}, "mean_basin_volumes_Å3": {"Rb": 28.2, "Mo": 13.4, "Br": 35.7, "Cl": 31.4}}, "structure": {"cell": {"a": 10.245, "b": 10.818, "c": 10.106}, "sites": [["Rb", "8b", 0.25, 0.25, 0], ["Mo", "4a", 0, 0, 0.2481], ["Br", "4a", 0, 0, 0.4989], ["Br", "8c", 0, 0.2396, 0.2492], ["Br", "8d", 0.2479, 0, 0.2517], ["Cl", "4a", 0, 0, 0.0131]], "relaxed_in": "r²SCAN+U+rVV10 (U = 2.7 eV on Mo)", "starting_structure": "a calculated one from the Alexandria database"}, "ground_state": {"method": "r²SCAN+U+rVV10", "program": "our DFT code", "energy_above_hull_meV_per_atom": 3, "magnetic_order": "antiferromagnetic"}, "notes_on_the_results": {"notes": ["The remaining notes are on the crystal's structure and ground state.", "The crystal's relaxation began in space group I4mm with 9 atoms in the primitive cell, and didn't keep that symmetry.", "The gap in r²SCAN+U+rVV10 may be too narrow, but a U on Mo or W can also open a gap in a crystal that is really a metal."]}, "run_times": {"this_property": ["Our DFT code, r²SCAN+U+rVV10 single point with Bader charges (18 atoms, 72 k-points, spin-polarised): 69 s on 16 vCPUs (Intel Xeon)."]}}